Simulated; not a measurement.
{"formula": "V5GaSi2", "space_group": "I4/mcm", "property": "optical response and colour of a metal", "method": {"name": "r²SCAN", "program": "dft", "known_error": "In our tests on 21 metals, its reflectance near 633 nm missed the measured one by 4 percentage points in the median, but by 19 to 28 in copper, TiN and AuAl₂, and in an earlier test by 38 in VN."}, "notes": ["The spectrum is that of independent particles, without local fields or spin–orbit coupling. The free electrons' damping isn't calculated, but taken as 0.1 eV. The transitions between bands are smeared by 0.1 eV, and their lifetimes, which would smooth peaks and dips, are left out.", "A reflectance is a flat surface's at normal incidence, and the colour is that of its mirror reflection in daylight. They and ε are means over polarisations. The film is free-standing and has that mean ε, and the sunlight is AM1.5G. The sphere is far smaller than the wavelength, and a value for a range is a mean over photon energy.", "The lowest plasmon is taken as the first energy at which ε₁ rises through zero with an ε₂ under 2, or under 5 if that zero is sharp. The strongest peak of energy loss can lie far higher. Over 8 eV ε₁ often grazes zero, so the plasmon can be many eV wide, and another zero could have counted. Its energy hasn't been tested against measurement."], "structure": {"cell": {"a": 6.225, "c": 10.977}, "sites": [["V", "4c", 0, 0, 0], ["V", "16l", 0.1646, 0.6646, 0.1503], ["Ga", "4a", 0, 0, 0.25], ["Si", "8h", 0.3673, 0.8673, 0]], "relaxed_in": "r²SCAN", "starting_structure": "a calculated one from the Alexandria database"}, "values": {"unscreened_plasma_energy_of_free_electrons_eV": 2.41, "least_unscreened_plasma_energy_over_polarisations_eV": 2.31, "polarisation_of_plasmon_and_onset": "along c", "lowest_plasmon_eV": 19.94, "interband_onset_eV": null, "reflectance_percent": {"450 nm": 51, "550 nm": 52, "633 nm": 54, "650 nm": 54}, "permittivity_at_633_nm": {"ε1": 1.6, "ε2": 22}, "interband_ε2": {"0.5 eV": 83, "0.75 eV": 60, "1 eV": 43, "1.25 eV": 32, "1.5 eV": 27, "2 eV": 21, "3 eV": 17, "5 eV": 7.1}, "colour_CIELAB": {"L*": 77, "a*": 0, "b*": 1, "C*": 1}, "sunlight_absorbed_by_an_opaque_piece_percent": 42, "daylight_through_a_10_nm_film_percent": 22, "width_of_hyperbolic_range_eV": 0.0, "absorption_of_a_small_sphere_in_water_um2_per_um3": {"400 to 700 nm": 13, "700 to 1350 nm": 4.8}, "mean_interband_ε2_from_800_to_2500_nm": 46}, "ground_state": {"method": "r²SCAN", "program": "dft", "energy_above_hull_meV_per_atom": 37, "magnetic_order": "none"}, "notes_on_the_results": {"notes": ["The free electrons' plasma energy is 2.41 eV (2.3 across c and 2.6 along c). The plasmon is given for light polarised along c, where the crystal conducts best. That polarisation's ε₁ first rises through zero at 1.71 eV, but with an ε₂ of 22 that is too damped to count as a plasmon. The lowest zero that is sharp, or has little loss, is the plasmon at 19.94 eV.", "For light polarised along c, the ε₂ of the transitions between bands is already over 1 at 0.3 eV, the lowest energy that is looked at, so no onset is given. A clear window, in which it stays under 1 just above the plasmon, is looked for only where the plasmon lies under 5 eV.", "At 633 nm, depending on the polarisation, it reflects 54% across c and 52% along c, a contrast of 2 points.", "The absorption of a small sphere of it in water has no strong, clear peak between 0.5 and 5 eV, but rises to 65 μm² per μm³ by 5 eV. The sphere's plasmon needs ε₁ near −3.5 and a small ε₂.", "From 3.29 eV to 4.02 eV, ε₁ is negative for one polarisation and positive for another, and that is the widest of several such stretches. But to count as hyperbolic it has to be larger in size than ε₂ in both, and no such range is 0.05 eV wide. Within that stretch it comes nearest at 3.50 eV, where ε is −1.9 + 15i across c and 1.6 + 13i along c."]}, "run_times": {"this_property": ["r²SCAN single point with independent-particle optics (16 atoms, 288 k-points, 144-point k-mesh for the optics, 204 bands, k·p interpolation between the k-points): 2.8 min on 4 vCPUs (AMD EPYC)."]}}